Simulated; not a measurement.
{"formula": "CsK2UF6", "space_group": "R3", "property": "relaxed structure and formation energy", "method": {"name": "r²SCAN+U (U = 1 eV on uranium)", "program": "dft", "known_error": "On oxides and halides of Ce and uranium in our tests, it missed measured formation enthalpies by 0.04 eV per atom on average."}, "notes": ["A learned potential took the relaxation's first steps, and DFT finished it. No distortion of lower symmetry was looked for, except any that an order of spins or orbitals brings, so the crystal may be unstable against one.", "The values with spin–orbit coupling rest on a further run, with no atom moved and the spins started along c. All the others leave it out.", "The hull is built from a list of measured and predicted phases of these elements, in the same method. Most of those were relaxed by a learned potential and then loosely by DFT, which in a few left the potential's cell as it was.", "The energies of the metals with a U, and of O₂, F₂ and Cl₂, each have a shift that is fitted to measured formation enthalpies.", "In our tests on fluorides of Cr and Co, the method favoured the metal's higher valence by about 0.2 eV per metal atom, which bears on the energy above the hull.", "A label such as K1 counts that element's sites, in the structure's order.", "The formation energy is relative to bcc Cs, bcc K, uranium's fitted energy and F₂'s fitted energy.", "Our list of phases has no other structure of this formula, so none was compared.", "The moments on uranium are the spins alone, without the orbital moment, which opposes the spin and is usually as large or larger. The real moments on uranium, and their order, may be quite different, or they may vanish.", "Uranium has no stable isotope, so this crystal is radioactive.", "The formation energy isn't corrected for spin–orbit coupling.", "In our tests on UO₂, CeO₂ and CeF₃, the gap in r²SCAN+U was about 1 to 3 eV too narrow (against the measured gaps in Chen and Kaltsoyannis, J. Phys. Chem. C 126, 11426, 2022; Lukens et al., Chemical Science, 2023; and Itoh et al., Journal of Luminescence, 2009).", "With spin–orbit coupling a gap in r²SCAN+U is usually too narrow, so it needn't be nearer the real one than the gap without.", "r²SCAN+U can choose the wrong magnetic order, or give one to a crystal that really has none."], "caution": "Some of these results are doubtful; see the notes after them.", "values": {"formation_energy_eV_per_atom": -3.336, "energy_above_hull_meV_per_atom": 54, "band_gap_eV": 0.98, "gap_is_direct": false, "least_direct_gap_eV": 1.0, "density_g_per_cm3": 4.17, "volume_Å3_per_atom": 22.41, "magnetic_order": "ferromagnetic", "kind_of_order_is_decided_in_this_method": false, "net_moment_μB_per_formula_unit": 3.0, "band_gap_with_spin_orbit_eV": 0.77, "dimensions_of_bonding": 3, "is_polar": true, "nearest_neighbours_Å": {"U–F": 2.33, "K–F": 2.57, "Cs–F": 2.93}, "neighbours": {"Cs": "6 F (3 at 2.93 and 3 at 3.09 Å) [CsF₆ octahedron, angles 75 to 110°]", "K1": "6 F (3 at 2.57 and 3 at 2.70 Å)", "K2": "6 F (3 at 2.66 and 3 at 2.71 Å)", "U": "6 F (3 at 2.33 and 3 at 2.34 Å) [UF₆ octahedron, angles 79 to 103°]", "F1": "1 U at 2.34 Å, 2 K at 2.66 and 2.70 Å and 1 Cs at 3.09 Å", "F2": "1 U at 2.33 Å, 2 K at 2.57 and 2.71 Å and 1 Cs at 2.93 Å"}, "shortest_distances_of_other_pairs_Å": {"K–U": 3.69, "Cs–K": 3.8}, "lowest_mixture_of_other_formulas": [{"formula": "KUF4", "space_group": "Pnma", "share_of_atoms": 0.6, "formation_energy_eV_per_atom": -3.714, "structure_is_from": "our own calculations"}, {"formula": "CsF", "space_group": "Fm-3m", "share_of_atoms": 0.2, "formation_energy_eV_per_atom": -2.867, "structure_is_from": "the Materials Project"}, {"formula": "KF", "space_group": "Fm-3m", "share_of_atoms": 0.2, "formation_energy_eV_per_atom": -2.939, "structure_is_from": "the Materials Project"}], "energy_above_that_mixture_meV_per_atom": 54}, "structure": {"cell": {"a": 6.714, "c": 17.222}, "sites": [["Cs", "3a", 0, 0, 0], ["K", "3a", 0, 0, 0.2204], ["K", "3a", 0, 0, 0.7332], ["U", "3a", 0, 0, 0.5189], ["F", "9b", 0.0332, 0.3397, 0.1275], ["F", "9b", 0.1056, 0.7119, 0.2777]], "relaxed_in": "r²SCAN+U (U = 1 eV on uranium)", "before_relaxation": {"source": "a calculated one from the Alexandria database", "space_group": "R3", "cell": {"a": 6.792, "c": 17.539}, "sites": [["Cs", "3a", 0, 0, 0], ["K", "3a", 0, 0, 0.2211], ["K", "3a", 0, 0, 0.7337], ["U", "3a", 0, 0, 0.5188], ["F", "9b", 0.0469, 0.3486, 0.1262], ["F", "9b", 0.1054, 0.7078, 0.2753]]}}, "notes_on_the_results": {"notes": ["The lowest orders that were compared lie within 1 meV per magnetic atom of each other, so in this method the crystal would order only below about 10 K, if at all, unless other pairs of spins couple more strongly.", "The magnetic order is undecided, since the lowest states are too close to rank with confidence.", "Occupations of the f shells' natural orbitals, out of 1 for each spin, with U = 1 eV on uranium: U, majority 0.99 × 2, 0.98, 0.04 × 3, 0.00 and minority 0.04 × 3, 0.02 × 3, 0.00. These 5f orbitals are found without spin–orbit coupling, which would mix them, so the real states are combinations of them.", "The electrons with a U may settle in several states, and this is the lowest that a search found in this cell.", "The band gap is indirect, from the zone-boundary point k = (0, 0.5, 1) to Γ. Both edges of the gap belong to the majority spin. The least direct gap within one spin lies at Γ. Here k is in the reciprocal axes of the conventional cell."]}, "run_times": {"relaxation_and_ground_state": ["The learned potential PET-OMat, first guess at the structure, which DFT may not use (10 atoms): 10 s on 4 vCPUs (Intel Xeon).", "r²SCAN+U single point, 11 runs: from 23 s (10 atoms, 3×3×3 k-mesh, spin-polarised, light settings) to 14 min (10 atoms, 50 k-points, spin-polarised) on 4 vCPUs (Intel Xeon), summing to 38 min.", "r²SCAN+U single point, 4 runs (spin-polarised): from 29 s (20 atoms, 32 k-points, light settings) to 61 s (20 atoms, 108 k-points) on 16 vCPUs, summing to 2.7 min.", "r²SCAN+U search for the lowest filling of the orbitals, 2 runs (10 atoms, 16 k-points, spin-polarised, light settings): 22 s to 3.9 min each on 4 vCPUs (Intel Xeon).", "r²SCAN+U relaxation (10 atoms, 98 k-points, spin-polarised, 7 steps): 2.1 min on 16 vCPUs (Intel Xeon).", "r²SCAN+U single point with band energies, 2 runs (10 atoms, 6×6×6 k-mesh, spin-polarised): 45 s (bands at 26 k-points) and 77 s (bands at 92 k-points) on 16 vCPUs (Intel Xeon).", "r²SCAN+U single point with band energies (10 atoms, 4×4×4 k-mesh, bands at 14 k-points, spin-polarised): 2.8 min on 4 vCPUs (Intel Xeon).", "r²SCAN+U+SOC single point with band energies, 2 runs (10 atoms, 4×4×4 k-mesh): 83 s (bands at 14 k-points) and 4.2 min (with a search for the band edges over many further k-points) on 16 vCPUs (Intel Xeon).", "Together these used 6.3 vCPU-hours."]}}